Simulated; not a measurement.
{"formula": "Tl2VF4", "space_group": "I4/mmm", "property": "relaxed structure and formation energy", "method": {"name": "r²SCAN+U (U = 1 eV on V)", "program": "our DFT code", "known_error": "On oxides and halides with a U in our tests, it missed measured formation enthalpies by 0.03 eV per atom and volumes by 1% on average. Its competing phases and elements may have used any of our builds. Put on one zero, their energies agreed within 0.13 meV per atom in nine of ten, but about one magnetic run in fifty ended in another state."}, "notes": ["A learned potential took the relaxation's first steps, and DFT finished it. No distortion of lower symmetry was looked for, except any that an order of spins or orbitals brings, so the crystal may be unstable against one.", "The values with spin–orbit coupling rest on a further run, with no atom moved and the spins started along c. All the others leave it out. In our tests on six compounds, our DFT code and VASP differed by 0.01 eV per atom on average in the coupling's effect on the formation energy.", "The hull is built from a list of measured and predicted phases of these elements, in the same method. Most of those were relaxed by a learned potential and then loosely by DFT, which in a few left the potential's cell as it was.", "The energies of the metals with a U, and of O₂, F₂ and Cl₂, each have a shift that is fitted to measured formation enthalpies.", "In our tests on fluorides of Cr and Co, the method favoured the metal's higher valence by about 0.2 eV per metal atom, which bears on the energy above the hull.", "A label such as F1 counts that element's sites, in the structure's order.", "The formation energy is relative to hcp Tl, V's fitted energy and F₂'s fitted energy.", "Our list of phases has no other structure of this formula, so none was compared.", "Its gap is called direct or indirect in the zone of the magnetic cell, which is twice as large as the crystal's primitive cell and folds its bands.", "In our tests on five chlorides and bromides, the gap in r²SCAN with a U was up to 1.5 eV too narrow. We have tested no fluoride, whose gap may be several eV too narrow.", "With spin–orbit coupling a gap in r²SCAN+U is usually too narrow, so it needn't be nearer the real one than the gap without.", "r²SCAN+U can choose the wrong magnetic order, or give one to a crystal that really has none."], "structure": {"cell": {"a": 4.147, "c": 13.941}, "sites": [["Tl", "4e", 0, 0, 0.3498], ["V", "2a", 0, 0, 0], ["F", "4c", 0, 0.5, 0], ["F", "4e", 0, 0, 0.1492]], "relaxed_in": "r²SCAN+U (U = 1 eV on V)", "before_relaxation": {"source": "a calculated one from the Alexandria database", "space_group": "I4/mmm", "cell": {"a": 4.241, "c": 14.157}, "sites": [["Tl", "4e", 0, 0, 0.35], ["V", "2a", 0, 0, 0], ["F", "4c", 0, 0.5, 0], ["F", "4e", 0, 0, 0.1503]]}}, "values": {"formation_energy_eV_per_atom": -2.395, "energy_above_hull_meV_per_atom": 31, "band_gap_eV": 0.81, "gap_is_direct": false, "least_direct_gap_eV": 0.84, "density_g_per_cm3": 7.42, "volume_Å3_per_atom": 17.13, "magnetic_order": "antiferromagnetic", "kind_of_order_is_decided_in_this_method": true, "net_moment_μB_per_formula_unit": 0.0, "formation_energy_with_spin_orbit_eV_per_atom": -2.34, "band_gap_with_spin_orbit_eV": 0.63, "dimensions_of_bonding": 3, "is_polar": false, "nearest_neighbours_Å": {"V–F": 2.07, "Tl–F": 2.8}, "neighbours": {"Tl": "9 F (1 at 2.80, 4 at 2.93 and 4 at 2.95 Å)", "V": "6 F (4 at 2.07 and 2 at 2.08 Å) [VF₆ octahedron]", "F1": "2 V at 2.07 Å (180° apart) and 4 Tl at 2.95 Å", "F2": "1 V at 2.08 Å and 5 Tl (1 at 2.80 and 4 at 2.93 Å)"}, "shortest_distances_of_other_pairs_Å": {"Tl–V": 3.6}, "lowest_mixture_of_other_formulas": [{"formula": "Tl2VF5", "space_group": "C2/c", "share_of_atoms": 0.571, "formation_energy_eV_per_atom": -2.614, "structure_is_from": "Alexandria"}, {"formula": "TlVF3", "space_group": "Pm-3m", "share_of_atoms": 0.357, "formation_energy_eV_per_atom": -2.61, "structure_is_by_analogy": true}, {"formula": "Tl", "share_of_atoms": 0.071}], "energy_above_that_mixture_meV_per_atom": 31}, "notes_on_the_results": {"notes": ["Through its 9 F, Tl shares faces with 5 Tl and 4 V, edges with 4 Tl, and corners with 8 Tl and 1 V. Through its 6 F, V shares faces with 8 Tl, and corners with 2 Tl and 4 V (V–F–V 180°).", "The relaxed crystal is itself among the listed phases, one from Alexandria.", "Occupations of the d shells' natural orbitals, out of 1 for each spin, with U = 1 eV on V: V, majority 0.99 × 3, 0.12, 0.11 and minority 0.10, 0.09, 0.04 × 3."]}, "run_times": {"relaxation_and_ground_state": ["The learned potential PET-OMat, first guess at the structure, which DFT may not use (7 atoms): 10 s on 4 vCPUs (AMD EPYC).", "Our DFT code, r²SCAN+U single point, 8 runs (spin-polarised): from 4 s (7 atoms, 100 k-points, light settings) to 27 s (7 atoms, 512 k-points) on 4 vCPUs, summing to 89 s.", "Our DFT code, r²SCAN+U relaxation (7 atoms, 147 k-points, spin-polarised, 6 steps): 8 s on 4 vCPUs (AMD EPYC).", "Our DFT code, r²SCAN+U relaxation, 2 runs (spin-polarised): 6 s (7 atoms, 400 k-points, 2 steps) and 11 s (14 atoms, 200 k-points, 4 steps) on 16 vCPUs (AMD EPYC).", "Our DFT code, r²SCAN+U single point (7 atoms, 100 k-points, light settings): 4 s on 4 vCPUs (Intel Xeon).", "Our DFT code, r²SCAN+U single point with band energies, 2 runs (14 atoms, 200 k-points, spin-polarised): 14 s (bands at 36 k-points) and 16 s (bands at 115 k-points) on 16 vCPUs (AMD EPYC).", "Our DFT code, r²SCAN+U single point with band energies (14 atoms, 75 k-points, bands at 12 k-points, spin-polarised): 17 s on 4 vCPUs (Intel Xeon).", "Our DFT code, r²SCAN+U+SOC single point with band energies, 2 runs (14 atoms, 75 k-points): 19 s (bands at 12 k-points) and 23 s (with a search for the band edges over many further k-points) on 16 vCPUs (AMD EPYC).", "Together these used 32 vCPU-minutes."]}}